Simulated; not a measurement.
{"formula": "Mg2Rh4SnGe", "space_group": "P4/mmm", "property": "relaxed structure and formation energy", "method": {"name": "r²SCAN", "program": "dft", "known_error": "On alloys and other crystals with few anions or none in our tests, it missed measured formation enthalpies by 0.05 eV per atom and volumes by 1.5% on average. Its competing phases and elements may have used one too. Put on one zero, their energies agreed within 0.13 meV per atom in nine of ten, but about one magnetic run in fifty ended in another state."}, "notes": ["A learned potential took the relaxation's first steps, and DFT finished it. No distortion of lower symmetry was looked for, except any that an order of spins or orbitals brings, so the crystal may be unstable against one.", "The values with spin–orbit coupling rest on a further run, with no atom moved. All the others leave it out.", "The hull is built from a list of measured and predicted phases of these elements, in the same method. Most of those were relaxed by a learned potential and then loosely by DFT, which in a few left the potential's cell as it was.", "In our tests the cohesive energies of 22 transition metals missed by 0.4 eV per atom on average, and a compound carries its elements' errors in proportion.", "The states at the Fermi level are averaged over about 0.1 eV.", "A label such as Mg1 counts that element's sites, in the structure's order.", "Our list of phases has no other structure of this formula, so none was compared.", "r²SCAN puts grey tin, the reference for Sn, about 0.1 eV per atom too far below white tin, the metal (against the real difference in Mehl et al., arXiv:2010.07168). So a metal's formation energy can be about 0.1 eV too high for each Sn atom, as our fit to measured intermetallics also finds, with a wide scatter. That changes its energy above the hull only where elemental Sn is a competing phase."], "structure": {"cell": {"a": 4.35, "c": 6.211}, "sites": [["Mg", "1a", 0, 0, 0], ["Mg", "1d", 0.5, 0.5, 0.5], ["Rh", "4i", 0, 0.5, 0.2392], ["Sn", "1b", 0, 0, 0.5], ["Ge", "1c", 0.5, 0.5, 0]], "relaxed_in": "r²SCAN", "before_relaxation": {"source": "a calculated one from the Open Quantum Materials Database", "space_group": "P4/mmm", "cell": {"a": 4.335, "c": 6.442}, "sites": [["Mg", "1a", 0, 0, 0], ["Mg", "1d", 0.5, 0.5, 0.5], ["Rh", "4i", 0, 0.5, 0.2371], ["Sn", "1b", 0, 0, 0.5], ["Ge", "1c", 0.5, 0.5, 0]]}}, "values": {"formation_energy_eV_per_atom": -0.644, "energy_above_hull_meV_per_atom": 9, "cohesive_energy_eV_per_atom": 4.68, "band_gap_eV": 0.0, "states_at_fermi_level_per_eV_per_atom": 0.39, "unenhanced_sommerfeld_coefficient_mJ_per_K2_per_mol_of_atoms": 0.91, "density_g_per_cm3": 9.21, "volume_Å3_per_atom": 14.69, "magnetic_order": "none", "formation_energy_with_spin_orbit_eV_per_atom": -0.64, "band_gap_with_spin_orbit_eV": 0.0, "states_at_fermi_level_with_spin_orbit_per_eV_per_atom": 0.38, "dimensions_of_bonding": 3, "is_polar": false, "nearest_neighbours_Å": {"Mg–Rh": 2.63, "Rh–Ge": 2.63, "Rh–Sn": 2.71}, "neighbours": {"Mg1": "8 Rh at 2.63 Å, 4 Ge at 3.08 Å and 2 Sn at 3.11 Å", "Mg2": "8 Rh at 2.71 Å, 4 Sn at 3.08 Å and 2 Ge at 3.11 Å", "Rh": "4 Mg (2 at 2.63 and 2 at 2.71 Å), 2 Ge at 2.63 Å, 2 Sn at 2.71 Å and 5 Rh (1 at 2.97 and 4 at 3.08 Å)", "Sn": "8 Rh at 2.71 Å and 6 Mg (4 at 3.08 and 2 at 3.11 Å)", "Ge": "8 Rh at 2.63 Å and 6 Mg (4 at 3.08 and 2 at 3.11 Å)"}, "lowest_mixture_of_other_formulas": [{"formula": "MgRh2Ge", "space_group": "Fm-3m", "share_of_atoms": 0.5, "formation_energy_eV_per_atom": -0.639, "structure_is_from": "the Materials Project"}, {"formula": "MgRh2Sn", "space_group": "Fm-3m", "share_of_atoms": 0.5, "formation_energy_eV_per_atom": -0.668, "structure_is_from": "the Materials Project"}], "energy_above_that_mixture_meV_per_atom": 9}, "notes_on_the_results": {"notes": ["The formation energy is relative to hcp Mg, fcc Rh, grey Sn and diamond Ge.", "No lower state came from starting with parallel spins."]}, "run_times": {"relaxation_and_ground_state": ["The learned potential PET-MAD, first guess at the structure, which DFT may not use (8 atoms): 10 s on 4 vCPUs (Intel Xeon).", "r²SCAN single point, 5 runs (8 atoms): from 9 s (256 k-points, light settings) to 17 s (720 k-points) on 4 vCPUs (AMD EPYC), summing to 59 s.", "r²SCAN relaxation (8 atoms, 288 k-points, 7 steps): 20 s on 4 vCPUs (AMD EPYC).", "r²SCAN relaxation (8 atoms, 720 k-points, 5 steps): 11 s on 16 vCPUs (AMD EPYC).", "r²SCAN single point with band energies (8 atoms, 392 k-points, bands at 186 k-points): 18 s on 4 vCPUs (AMD EPYC).", "r²SCAN single point with density of states (8 atoms, 245 k-points, 1,960-point k-mesh for the density of states): 16 s on 4 vCPUs (AMD EPYC).", "r²SCAN+SOC single point with density of states (8 atoms, 245 k-points, 1,960-point k-mesh for the density of states): 21 s on 16 vCPUs (AMD EPYC).", "Together these used 17 vCPU-minutes."]}}